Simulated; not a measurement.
{"formula": "LiPr(SO4)2", "space_group": "P2_1/c", "property": "electric field gradients and quadrupole couplings", "method": {"name": "r²SCAN", "program": "our DFT code", "known_error": "In our tests on 74 crystals, 83 quadrupole couplings of various elements lay typically 10% from the measured ones, and within 25% four times in five, though small ones can be far off."}, "notes": ["The gradients are for atoms at rest. Vzz is the tensor's principal value of largest size. A coupling is the size of eQVzz/h, for the isotope's tabulated quadrupole moment Q (Stone, IAEA, INDC(NDS)-0833, 2021). A site's number counts its element's sites in the structure's order.", "Any hyperfine field from the 4f moments of Pr is left out.", "The remaining notes are on the crystal's structure and ground state.", "Pr is calculated as trivalent, with its 4f electrons held in the core, so their moment and levels are left out. Its PAW file is pslibrary's, regenerated with an added f projector that was set by agreement with VASP.", "Pr's filled 4f level can really lie above the anions' bands, and narrow the gap greatly.", "The gap in r²SCAN is usually too narrow, unless a real 4f level lies inside it."], "caution": "Some of these results are doubtful; see the notes after them.", "structure": {"cell": {"a": 13.745, "b": 6.714, "c": 7.057, "beta": 104.73}, "sites": [["Li", "4e", 0.0543, 0.2431, 0.0087], ["Pr", "4e", 0.3145, 0.612, 0.1603], ["S", "4e", 0.1155, 0.5974, 0.801], ["S", "4e", 0.3952, 0.0712, 0.2005], ["O", "4e", 0.0159, 0.6885, 0.7799], ["O", "4e", 0.12, 0.0101, 0.1248], ["O", "4e", 0.1422, 0.032, 0.4796], ["O", "4e", 0.1956, 0.7442, 0.3431], ["O", "4e", 0.3371, 0.2439, 0.6771], ["O", "4e", 0.3623, 0.5554, 0.5215], ["O", "4e", 0.3713, 0.5541, 0.8571], ["O", "4e", 0.4976, 0.612, 0.2583]], "relaxed_in": "r²SCAN", "starting_structure": "a measured one from the Crystallography Open Database"}, "values": {"sites": {"Li": {"Vzz_1e21_V_per_m2": -0.088, "asymmetry": 0.97, "Vzz_axis": "at 36° to its shortest bond (to O)", "isotope": "7Li", "quadrupole_coupling_size_MHz": 0.085, "highest_NQR_line_MHz": 0.049}, "Pr": {"Vzz_1e21_V_per_m2": null}, "S1": {"Vzz_1e21_V_per_m2": -2.06, "asymmetry": 0.92, "isotope": "33S", "quadrupole_coupling_size_MHz": 3.46, "highest_NQR_line_MHz": 1.96}, "S2": {"Vzz_1e21_V_per_m2": -1.41, "asymmetry": 0.96, "isotope": "33S", "quadrupole_coupling_size_MHz": 2.36, "highest_NQR_line_MHz": 1.35}, "O1": {"Vzz_1e21_V_per_m2": 13.2, "asymmetry": 0.15, "isotope": "17O", "quadrupole_coupling_size_MHz": 8.17, "highest_NQR_line_MHz": 2.44}, "O2": {"Vzz_1e21_V_per_m2": 12.9, "asymmetry": 0.1, "isotope": "17O", "quadrupole_coupling_size_MHz": 8.0, "highest_NQR_line_MHz": 2.4}, "O3": {"Vzz_1e21_V_per_m2": 13.3, "asymmetry": 0.22, "isotope": "17O", "quadrupole_coupling_size_MHz": 8.2, "highest_NQR_line_MHz": 2.44}, "O4": {"Vzz_1e21_V_per_m2": 13.3, "asymmetry": 0.21, "isotope": "17O", "quadrupole_coupling_size_MHz": 8.25, "highest_NQR_line_MHz": 2.45}, "O5": {"Vzz_1e21_V_per_m2": 13.8, "asymmetry": 0.09, "isotope": "17O", "quadrupole_coupling_size_MHz": 8.54, "highest_NQR_line_MHz": 2.56}, "O6": {"Vzz_1e21_V_per_m2": 13.9, "asymmetry": 0.23, "isotope": "17O", "quadrupole_coupling_size_MHz": 8.62, "highest_NQR_line_MHz": 2.56}, "O7": {"Vzz_1e21_V_per_m2": 13.9, "asymmetry": 0.21, "isotope": "17O", "quadrupole_coupling_size_MHz": 8.6, "highest_NQR_line_MHz": 2.56}, "O8": {"Vzz_1e21_V_per_m2": 13.8, "asymmetry": 0.04, "isotope": "17O", "quadrupole_coupling_size_MHz": 8.54, "highest_NQR_line_MHz": 2.56}}}, "ground_state": {"method": "r²SCAN", "program": "our DFT code", "energy_above_hull_meV_per_atom": 0, "magnetic_order_without_4f_moments": "none"}, "notes_on_the_results": {"notes": ["In 10²¹ V/m², Vzz comes out as +4.41 (asymmetry 0.45) at Pr. That isn't given as a value, since the 4f electrons are frozen as a round shell, which leaves out their own gradient.", "Where the asymmetry is near 1, Vzz's sign and axis say little."]}, "run_times": {"this_property": ["Our DFT code, r²SCAN single point with electric field gradients (48 atoms, 72 k-points): 27 s on 16 vCPUs (AMD EPYC)."]}}